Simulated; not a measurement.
{"material": "amorphous Sn₀.₈Hf₀.₂O₂ on 4H-SiC", "family": "amorphous insulators on GaN and silicon carbide", "design": {"channel": "4H-SiC", "host": "Sn", "guest": "Hf", "share": 0.2, "nitrogen": 0}, "what": "one periodic stack of amorphous Sn₀.₈Hf₀.₂O₂ and 4H-SiC(0001), with two interfaces", "formula": "Hf7Sn28C120H24O82Si120", "method": "Quenched from the melt with the learned potential PET-MAD, and partly relaxed in r²SCAN with the channel's inner planes held. The barriers use this stack's line-up, HSE06 edges for the channel, and dielectric-dependent PBE0 edges for the vibrating glass. The channel is two mirrored halves, whose backs are capped with hydrogen and face each other across a gap.", "check_against_measurements": {"summary": "Barriers for holes were compared with 18 photoemission values from three groups, mostly of simple oxides on GaN. A change of insulator within one group's values was 0.63 eV off, against 1.03 eV for predicting no change, but among the metal oxides alone it was hardly better than predicting no change. Barriers for electrons failed the same check (1.6 eV off, no better than no change), and oxynitrides, the interface's own dipole and the other properties are unchecked.", "properties": {"barrier for holes": {"bar": "missed, with an error in a change of 0.63 eV, where 0.5 was allowed and predicting no change gives 1.03", "least_change_taken_as_resolved": "0.65 eV"}}, "failed": {"barrier for electrons": "an error in a change of 1.63 eV, against a bar of 0.50 and 1.60 for predicting no change"}}, "known_limit": "Against 12 measured cases on GaN and SiC, ten of this method's conduction edges were within about 0.8 eV, as often high as low. MgO's was about 3 eV too low, and that of an oxide of Al and Ti 1.5 eV too high. So a change in the barrier for electrons between insulators was no better than predicting none.", "caveats": ["By our own rule, a cell is partly crystallised if its cations' strongest Bragg peak is over half a perfect crystal's. Glassy ones have 0.15 to 0.4 of it, and some lie between.", "The hybrid's gaps of these glasses can miss those of real films by about 2 eV either way. Silica's is 9.9 eV against a measured 8.9 (Afanas'ev and Stesmans, 2000), and MgO's barriers on GaN are 2.3 eV for holes and 0.1 for electrons, against a measured 1.2 and 2.8 (Supardan and colleagues, 2019)."], "quench_ps": 13.8, "partly_crystallised": false, "strongest_bragg_peak_of_the_cations": 0.264, "barriers_ev": {"electrons": -2.137, "holes": 2.605}, "r2scan_gap_at_one_k_point_ev": 0.205, "largest_force_left_ev_angstrom": 0.11, "structure_from_learned_potential": {"lattice_angstrom": [[9.228, 5.328, 0.0], [-9.228, 5.328, 0.0], [0.0, 0.0, 46.123]], "sites_fractional": [["Si", 0.0027, 0.5019, 0.5928], ["Si", 0.1684, 0.8379, 0.5935], ["Si", 0.0056, 0.0066, 0.5957], ["Si", 0.1691, 0.3367, 0.5949], ["Si", 0.3327, 0.6671, 0.5947], ["Si", 0.3362, 0.1728, 0.5948], ["Si", 0.5072, 0.5055, 0.5944], ["Si", 0.6738, 0.8348, 0.5951], ["Si", 0.5023, 0.0023, 0.5947], ["Si", 0.6698, 0.3347, 0.5936], ["Si", 0.8365, 0.6695, 0.5939], ["Si", 0.8351, 0.1695, 0.5946], ["C", 0.1693, 0.6704, 0.5799], ["C", 0.337, 0.0055, 0.5808], ["C", 0.1704, 0.1713, 0.5808], ["C", 0.3367, 0.5028, 0.5814], ["C", 0.5024, 0.8342, 0.5818], ["C", 0.5034, 0.3366, 0.5807], ["C", 0.6701, 0.669, 0.5798], ["C", 0.8375, 0.0039, 0.5812], ["C", 0.6681, 0.1677, 0.5806], ["C", 0.835, 0.5013, 0.5803], ["C", 0.0023, 0.8382, 0.5807], ["C", 0.0025, 0.3341, 0.5802], ["Si", 0.1673, 0.6674, 0.5395], ["Si", 0.334, 0.0013, 0.5399], ["Si", 0.167, 0.1673, 0.54], ["Si", 0.3338, 0.5006, 0.5401], ["Si", 0.5003, 0.8333, 0.5403], ["Si", 0.5004, 0.3338, 0.5398], ["Si", 0.6671, 0.6671, 0.5396], ["Si", 0.8342, 0.0006, 0.5402], ["Si", 0.6667, 0.1665, 0.5397], ["Si", 0.8333, 0.5001, 0.5396], ["Si", 0.0001, 0.8345, 0.5399], ["Si", 0.0004, 0.3329, 0.5397], ["C", 0.1667, 0.5, 0.526], ["C", 0.3333, 0.8333, 0.526], ["C", 0.1667, 1.0, 0.526], ["C", 0.3333, 0.3333, 0.526], ["C", 0.5, 0.6667, 0.526], ["C", 0.5, 0.1667, 0.526], ["C", 0.6667, 0.5, 0.526], ["C", 0.8333, 0.8333, 0.526], ["C", 0.6667, 1.0, 0.526], ["C", 0.8333, 0.3333, 0.526], ["C", 0.0, 0.6667, 0.526], ["C", 0.0, 0.1667, 0.526], ["Si", 0.1667, 0.5, 0.485], ["Si", 0.3333, 0.8333, 0.485], ["Si", 0.1667, 1.0, 0.485], ["Si", 0.3333, 0.3333, 0.485], ["Si", 0.5, 0.6667, 0.485], ["Si", 0.5, 0.1667, 0.485], ["Si", 0.6667, 0.5, 0.485], ["Si", 0.8333, 0.8333, 0.485], ["Si", 0.6667, 1.0, 0.485], ["Si", 0.8333, 0.3333, 0.485], ["Si", 0.0, 0.6667, 0.485], ["Si", 0.0, 0.1667, 0.485], ["C", 0.1667, 0.6667, 0.4713], ["C", 0.3333, 0.0, 0.4713], ["C", 0.1667, 0.1667, 0.4713], ["C", 0.3333, 0.5, 0.4713], ["C", 0.5, 0.8333, 0.4713], ["C", 0.5, 0.3333, 0.4713], ["C", 0.6667, 0.6667, 0.4713], ["C", 0.8333, 0.0, 0.4713], ["C", 0.6667, 0.1667, 0.4713], ["C", 0.8333, 0.5, 0.4713], ["C", 0.0, 0.8333, 0.4713], ["C", 0.0, 0.3333, 0.4713], ["Si", 0.1667, 0.6667, 0.4304], ["Si", 0.3333, 0.0, 0.4304], ["Si", 0.1667, 0.1667, 0.4304], ["Si", 0.3333, 0.5, 0.4304], ["Si", 0.5, 0.8333, 0.4304], ["Si", 0.5, 0.3333, 0.4304], ["Si", 0.6667, 0.6667, 0.4304], ["Si", 0.8333, 0.0, 0.4304], ["Si", 0.6667, 0.1667, 0.4304], ["Si", 0.8333, 0.5, 0.4304], ["Si", 0.0, 0.8333, 0.4304], ["Si", 0.0, 0.3333, 0.4304], ["C", 1.0, 0.5, 0.4169], ["C", 0.1667, 0.8333, 0.4169], ["C", 0.0, 0.0, 0.4169], ["C", 0.1667, 0.3333, 0.4169], ["C", 0.3333, 0.6667, 0.4169], ["C", 0.3333, 0.1667, 0.4169], ["C", 0.5, 0.5, 0.4169], ["C", 0.6667, 0.8333, 0.4169], ["C", 0.5, 1.0, 0.4169], ["C", 0.6667, 0.3333, 0.4169], ["C", 0.8333, 0.6667, 0.4169], ["C", 0.8333, 0.1667, 0.4169], ["Si", 1.0, 0.5, 0.3758], ["Si", 0.1667, 0.8333, 0.3758], ["Si", 0.0, 0.0, 0.3758], ["Si", 0.1667, 0.3333, 0.3758], ["Si", 0.3333, 0.6667, 0.3758], ["Si", 0.3333, 0.1667, 0.3758], ["Si", 0.5, 0.5, 0.3758], ["Si", 0.6667, 0.8333, 0.3758], ["Si", 0.5, 1.0, 0.3758], ["Si", 0.6667, 0.3333, 0.3758], ["Si", 0.8333, 0.6667, 0.3758], ["Si", 0.8333, 0.1667, 0.3758], ["C", 0.1667, 0.6667, 0.3621], ["C", 0.3333, 0.0, 0.3621], ["C", 0.1667, 0.1667, 0.3621], ["C", 0.3333, 0.5, 0.3621], ["C", 0.5, 0.8333, 0.3621], ["C", 0.5, 0.3333, 0.3621], ["C", 0.6667, 0.6667, 0.3621], ["C", 0.8333, 0.0, 0.3621], ["C", 0.6667, 0.1667, 0.3621], ["C", 0.8333, 0.5, 0.3621], ["C", 0.0, 0.8333, 0.3621], ["C", 0.0, 0.3333, 0.3621], ["H", 0.1667, 0.6667, 0.3389], ["H", 0.3333, 0.0, 0.3389], ["H", 0.1667, 0.1667, 0.3389], ["H", 0.3333, 0.5, 0.3389], ["H", 0.5, 0.8333, 0.3389], ["H", 0.5, 0.3333, 0.3389], ["H", 0.6667, 0.6667, 0.3389], ["H", 0.8333, 0.0, 0.3389], ["H", 0.6667, 0.1667, 0.3389], ["H", 0.8333, 0.5, 0.3389], ["H", 0.0, 0.8333, 0.3389], ["H", 0.0, 0.3333, 0.3389], ["Si", 0.0001, 0.4986, 0.998], ["Si", 0.1632, 0.8326, 0.9979], ["Si", 0.9982, 0.0004, 0.9996], ["Si", 0.1619, 0.33, 0.0023], ["Si", 0.3302, 0.6641, 0.9984], ["Si", 0.3299, 0.1685, 0.9989], ["Si", 0.4993, 0.5015, 0.9994], ["Si", 0.6663, 0.8318, 0.0013], ["Si", 0.4989, 0.0004, 0.9987], ["Si", 0.663, 0.3325, 0.9998], ["Si", 0.8323, 0.6679, 0.9982], ["Si", 0.8263, 0.1636, 0.9995], ["C", 0.1652, 0.6666, 0.0125], ["C", 0.3307, 0.9999, 0.0122], ["C", 0.1632, 0.1645, 0.0143], ["C", 0.3308, 0.4991, 0.0136], ["C", 0.497, 0.8313, 0.0127], ["C", 0.497, 0.3339, 0.0134], ["C", 0.6666, 0.6656, 0.014], ["C", 0.8324, 0.0004, 0.0138], ["C", 0.6636, 0.1661, 0.0141], ["C", 0.8338, 0.5011, 0.012], ["C", 0.9979, 0.8336, 0.013], ["C", 0.9949, 0.3313, 0.0136], ["Si", 0.1664, 0.6668, 0.0537], ["Si", 0.3329, 1.0, 0.0536], ["Si", 0.1661, 0.1659, 0.0548], ["Si", 0.3332, 0.5003, 0.0544], ["Si", 0.4989, 0.8329, 0.054], ["Si", 0.4993, 0.3333, 0.0541], ["Si", 0.667, 0.6662, 0.0545], ["Si", 0.8335, 0.0003, 0.0545], ["Si", 0.6661, 0.1665, 0.0544], ["Si", 0.8339, 0.5006, 0.0536], ["Si", 0.9996, 0.8332, 0.0539], ["Si", 0.9985, 0.3331, 0.0544], ["C", 0.1667, 0.5, 0.0681], ["C", 0.3333, 0.8333, 0.0681], ["C", 0.1667, 1.0, 0.0681], ["C", 0.3333, 0.3333, 0.0681], ["C", 0.5, 0.6667, 0.0681], ["C", 0.5, 0.1667, 0.0681], ["C", 0.6667, 0.5, 0.0681], ["C", 0.8333, 0.8333, 0.0681], ["C", 0.6667, 1.0, 0.0681], ["C", 0.8333, 0.3333, 0.0681], ["C", 0.0, 0.6667, 0.0681], ["C", 0.0, 0.1667, 0.0681], ["Si", 0.1667, 0.5, 0.1092], ["Si", 0.3333, 0.8333, 0.1092], ["Si", 0.1667, 1.0, 0.1092], ["Si", 0.3333, 0.3333, 0.1092], ["Si", 0.5, 0.6667, 0.1092], ["Si", 0.5, 0.1667, 0.1092], ["Si", 0.6667, 0.5, 0.1092], ["Si", 0.8333, 0.8333, 0.1092], ["Si", 0.6667, 1.0, 0.1092], ["Si", 0.8333, 0.3333, 0.1092], ["Si", 0.0, 0.6667, 0.1092], ["Si", 0.0, 0.1667, 0.1092], ["C", 0.1667, 0.6667, 0.1229], ["C", 0.3333, 0.0, 0.1229], ["C", 0.1667, 0.1667, 0.1229], ["C", 0.3333, 0.5, 0.1229], ["C", 0.5, 0.8333, 0.1229], ["C", 0.5, 0.3333, 0.1229], ["C", 0.6667, 0.6667, 0.1229], ["C", 0.8333, 0.0, 0.1229], ["C", 0.6667, 0.1667, 0.1229], ["C", 0.8333, 0.5, 0.1229], ["C", 0.0, 0.8333, 0.1229], ["C", 0.0, 0.3333, 0.1229], ["Si", 0.1667, 0.6667, 0.1638], ["Si", 0.3333, 0.0, 0.1638], ["Si", 0.1667, 0.1667, 0.1638], ["Si", 0.3333, 0.5, 0.1638], ["Si", 0.5, 0.8333, 0.1638], ["Si", 0.5, 0.3333, 0.1638], ["Si", 0.6667, 0.6667, 0.1638], ["Si", 0.8333, 0.0, 0.1638], ["Si", 0.6667, 0.1667, 0.1638], ["Si", 0.8333, 0.5, 0.1638], ["Si", 0.0, 0.8333, 0.1638], ["Si", 0.0, 0.3333, 0.1638], ["C", 1.0, 0.5, 0.1773], ["C", 0.1667, 0.8333, 0.1773], ["C", 0.0, 0.0, 0.1773], ["C", 0.1667, 0.3333, 0.1773], ["C", 0.3333, 0.6667, 0.1773], ["C", 0.3333, 0.1667, 0.1773], ["C", 0.5, 0.5, 0.1773], ["C", 0.6667, 0.8333, 0.1773], ["C", 0.5, 1.0, 0.1773], ["C", 0.6667, 0.3333, 0.1773], ["C", 0.8333, 0.6667, 0.1773], ["C", 0.8333, 0.1667, 0.1773], ["Si", 1.0, 0.5, 0.2184], ["Si", 0.1667, 0.8333, 0.2184], ["Si", 0.0, 0.0, 0.2184], ["Si", 0.1667, 0.3333, 0.2184], ["Si", 0.3333, 0.6667, 0.2184], ["Si", 0.3333, 0.1667, 0.2184], ["Si", 0.5, 0.5, 0.2184], ["Si", 0.6667, 0.8333, 0.2184], ["Si", 0.5, 1.0, 0.2184], ["Si", 0.6667, 0.3333, 0.2184], ["Si", 0.8333, 0.6667, 0.2184], ["Si", 0.8333, 0.1667, 0.2184], ["C", 0.1667, 0.6667, 0.232], ["C", 0.3333, 0.0, 0.232], ["C", 0.1667, 0.1667, 0.232], ["C", 0.3333, 0.5, 0.232], ["C", 0.5, 0.8333, 0.232], ["C", 0.5, 0.3333, 0.232], ["C", 0.6667, 0.6667, 0.232], ["C", 0.8333, 0.0, 0.232], ["C", 0.6667, 0.1667, 0.232], ["C", 0.8333, 0.5, 0.232], ["C", 0.0, 0.8333, 0.232], ["C", 0.0, 0.3333, 0.232], ["H", 0.1667, 0.6667, 0.2552], ["H", 0.3333, 0.0, 0.2552], ["H", 0.1667, 0.1667, 0.2552], ["H", 0.3333, 0.5, 0.2552], ["H", 0.5, 0.8333, 0.2552], ["H", 0.5, 0.3333, 0.2552], ["H", 0.6667, 0.6667, 0.2552], ["H", 0.8333, 0.0, 0.2552], ["H", 0.6667, 0.1667, 0.2552], ["H", 0.8333, 0.5, 0.2552], ["H", 0.0, 0.8333, 0.2552], ["H", 0.0, 0.3333, 0.2552], ["O", 0.931, 0.795, 0.7443], ["O", 0.1737, 0.0461, 0.757], ["O", 0.6119, 0.7488, 0.684], ["Sn", 0.9527, 0.3501, 0.8262], ["Hf", 0.7922, 0.9905, 0.9345], ["Sn", 0.1729, 0.4868, 0.9408], ["O", 0.0301, 0.5863, 0.7298], ["O", 0.5398, 0.2768, 0.8635], ["Sn", 0.9367, 0.1722, 0.7149], ["O", 0.0085, 0.4962, 0.6274], ["O", 0.2324, 0.0422, 0.6844], ["O", 0.2341, 0.2295, 0.8639], ["Sn", 0.7389, 0.7175, 0.6583], ["Hf", 0.7776, 0.5009, 0.8875], ["O", 0.7551, 0.4796, 0.7395], ["O", 0.3256, 0.6524, 0.9627], ["O", 0.4995, 0.9999, 0.6306], ["Sn", 0.402, 0.0569, 0.7081], ["O", 0.1893, 0.8194, 0.7948], ["O", 0.5035, 0.5163, 0.9645], ["O", 0.9307, 0.1795, 0.8554], ["O", 0.7088, 0.0802, 0.9076], ["O", 0.5482, 0.2068, 0.6791], ["O", 0.2824, 0.3861, 0.918], ["Sn", 0.1484, 0.1655, 0.6608], ["O", 0.242, 0.2645, 0.7956], ["O", 0.84, 0.841, 0.9196], ["Hf", 0.0108, 0.8199, 0.9312], ["Hf", 0.117, 0.4776, 0.6597], ["Sn", 0.6391, 0.8797, 0.7154], ["O", 0.661, 0.323, 0.6298], ["O", 0.02, 0.0211, 0.6308], ["O", 0.4253, 0.8952, 0.6891], ["O", 0.5256, 0.5112, 0.6299], ["O", 0.6329, 0.5292, 0.9066], ["O", 0.8075, 0.1457, 0.9643], ["Sn", 0.3373, 0.117, 0.8792], ["Sn", 0.5117, 0.3509, 0.6558], ["Sn", 0.7232, 0.2095, 0.6604], ["O", 0.5842, 0.7983, 0.9152], ["O", 0.7255, 0.8535, 0.8531], ["O", 0.9999, 0.0086, 0.9632], ["Sn", 0.1277, 0.3476, 0.7724], ["O", 0.2324, 0.9819, 0.8479], ["Hf", 0.612, 0.1743, 0.936], ["O", 0.4302, 0.6021, 0.8645], ["O", 0.5583, 0.3965, 0.7902], ["O", 0.9399, 0.3092, 0.746], ["O", 0.8318, 0.6797, 0.9624], ["O", 0.1437, 0.8256, 0.963], ["O", 0.4557, 0.4003, 0.744], ["O", 0.8451, 0.6645, 0.7917], ["O", 0.9202, 0.7533, 0.686], ["Sn", 0.0427, 0.8652, 0.7815], ["O", 0.6887, 0.8302, 0.6296], ["O", 0.288, 0.5599, 0.6941], ["O", 0.4565, 0.8335, 0.7391], ["Sn", 0.3523, 0.9252, 0.8233], ["O", 0.6008, 0.6706, 0.7969], ["O", 0.8537, 0.3806, 0.8593], ["O", 0.9696, 0.9351, 0.8159], ["O", 0.0539, 0.2862, 0.6792], ["O", 0.7833, 0.3479, 0.9126], ["Sn", 0.4679, 0.7231, 0.7748], ["O", 0.6739, 0.5153, 0.6788], ["Sn", 0.1702, 0.1791, 0.9375], ["O", 0.8395, 0.6661, 0.6287], ["Sn", 0.645, 0.6612, 0.9369], ["Sn", 0.6584, 0.5726, 0.7638], ["O", 0.3384, 0.1945, 0.6307], ["O", 0.452, 0.1336, 0.8063], ["O", 0.4594, 0.8315, 0.8071], ["O", 0.4861, 0.1567, 0.7436], ["Sn", 0.8995, 0.4556, 0.7643], ["Sn", 0.5445, 0.8094, 0.8734], ["O", 0.1713, 0.3433, 0.6307], ["O", 0.8876, 0.4019, 0.6788], ["O", 0.7366, 0.0906, 0.6929], ["O", 0.1559, 0.0196, 0.9109], ["Sn", 0.865, 0.5548, 0.6999], ["O", 0.4455, 0.9167, 0.862], ["O", 0.5074, 0.0078, 0.9638], ["O", 0.1599, 0.4027, 0.8369], ["O", 0.9567, 0.6694, 0.9017], ["O", 0.317, 0.1766, 0.9641], ["O", 0.3141, 0.6604, 0.6308], ["O", 0.4504, 0.1464, 0.9135], ["O", 0.6789, 0.8323, 0.966], ["Sn", 0.0834, 0.1551, 0.8303], ["O", 0.1749, 0.8475, 0.6285], ["O", 0.0988, 0.4565, 0.8993], ["O", 0.1518, 0.3211, 0.9665], ["O", 0.811, 0.9972, 0.7391], ["O", 0.2221, 0.8729, 0.7244], ["Hf", 0.8917, 0.2593, 0.8926], ["O", 0.6541, 0.3258, 0.9651], ["Sn", 0.3769, 0.2093, 0.7721], ["Sn", 0.3212, 0.8338, 0.6516], ["Sn", 0.6199, 0.335, 0.825], ["O", 0.0116, 0.4911, 0.9626], ["O", 0.9843, 0.1644, 0.9177], ["Sn", 0.7649, 0.7357, 0.8267], ["O", 0.7342, 0.55, 0.845], ["O", 0.3432, 0.3313, 0.6801], ["O", 0.9717, 0.2032, 0.7995], ["O", 0.153, 0.273, 0.7333], ["O", 0.1567, 0.6759, 0.6773], ["O", 0.287, 0.5523, 0.754], ["O", 0.9927, 0.0381, 0.6924], ["Hf", 0.2467, 0.7002, 0.7192], ["Sn", 0.063, 0.9216, 0.7139], ["O", 0.0635, 0.4897, 0.791], ["Sn", 0.3402, 0.4383, 0.7169], ["Sn", 0.2569, 0.4283, 0.8758], ["O", 0.8311, 0.1748, 0.6299], ["O", 0.7848, 0.3432, 0.8011], ["O", 0.5855, 0.6883, 0.7417]]}, "structure_after_r2scan": {"lattice_angstrom": [[9.228, 5.328, 0.0], [-9.228, 5.328, 0.0], [0.0, 0.0, 46.123]], "sites_fractional": [["Si", 0.0019, 0.5002, 0.593], ["Si", 0.1677, 0.8361, 0.5936], ["Si", 0.0039, 0.0039, 0.5954], ["Si", 0.1686, 0.3349, 0.5946], ["Si", 0.3323, 0.6652, 0.5945], ["Si", 0.3344, 0.1701, 0.5944], ["Si", 0.5068, 0.5043, 0.5945], ["Si", 0.6723, 0.8333, 0.5951], ["Si", 0.5029, 0.0011, 0.5946], ["Si", 0.6689, 0.3328, 0.5935], ["Si", 0.8362, 0.6675, 0.5939], ["Si", 0.8351, 0.1678, 0.5944], ["C", 0.1685, 0.6687, 0.5802], ["C", 0.3368, 0.0038, 0.5811], ["C", 0.169, 0.1692, 0.5809], ["C", 0.3367, 0.5012, 0.5817], ["C", 0.5017, 0.833, 0.582], ["C", 0.5025, 0.3352, 0.5811], ["C", 0.6696, 0.6677, 0.5801], ["C", 0.8362, 0.0018, 0.5813], ["C", 0.668, 0.1664, 0.5807], ["C", 0.8345, 0.4996, 0.5806], ["C", 0.0017, 0.8361, 0.5809], ["C", 0.0022, 0.3331, 0.5803], ["Si", 0.167, 0.6671, 0.5395], ["Si", 0.3341, 0.0009, 0.5398], ["Si", 0.1667, 0.1669, 0.5398], ["Si", 0.334, 0.5003, 0.5399], ["Si", 0.5002, 0.833, 0.5402], ["Si", 0.5003, 0.3336, 0.5397], ["Si", 0.667, 0.6668, 0.5396], ["Si", 0.834, 0.0002, 0.5401], ["Si", 0.6667, 0.1663, 0.5396], ["Si", 0.8333, 0.4998, 0.5395], ["Si", 0.0, 0.8339, 0.5398], ["Si", 0.0004, 0.3327, 0.5396], ["C", 0.1667, 0.5, 0.526], ["C", 0.3333, 0.8333, 0.526], ["C", 0.1667, 1.0, 0.526], ["C", 0.3333, 0.3333, 0.526], ["C", 0.5, 0.6667, 0.526], ["C", 0.5, 0.1667, 0.526], ["C", 0.6667, 0.5, 0.526], ["C", 0.8333, 0.8333, 0.526], ["C", 0.6667, 1.0, 0.526], ["C", 0.8333, 0.3333, 0.526], ["C", 0.0, 0.6667, 0.526], ["C", 0.0, 0.1667, 0.526], ["Si", 0.1667, 0.5, 0.485], ["Si", 0.3333, 0.8333, 0.485], ["Si", 0.1667, 1.0, 0.485], ["Si", 0.3333, 0.3333, 0.485], ["Si", 0.5, 0.6667, 0.485], ["Si", 0.5, 0.1667, 0.485], ["Si", 0.6667, 0.5, 0.485], ["Si", 0.8333, 0.8333, 0.485], ["Si", 0.6667, 1.0, 0.485], ["Si", 0.8333, 0.3333, 0.485], ["Si", 0.0, 0.6667, 0.485], ["Si", 0.0, 0.1667, 0.485], ["C", 0.1667, 0.6667, 0.4713], ["C", 0.3333, 0.0, 0.4713], ["C", 0.1667, 0.1667, 0.4713], ["C", 0.3333, 0.5, 0.4713], ["C", 0.5, 0.8333, 0.4713], ["C", 0.5, 0.3333, 0.4713], ["C", 0.6667, 0.6667, 0.4713], ["C", 0.8333, 0.0, 0.4713], ["C", 0.6667, 0.1667, 0.4713], ["C", 0.8333, 0.5, 0.4713], ["C", 0.0, 0.8333, 0.4713], ["C", 0.0, 0.3333, 0.4713], ["Si", 0.1667, 0.6667, 0.4304], ["Si", 0.3333, 0.0, 0.4304], ["Si", 0.1667, 0.1667, 0.4304], ["Si", 0.3333, 0.5, 0.4304], ["Si", 0.5, 0.8333, 0.4304], ["Si", 0.5, 0.3333, 0.4304], ["Si", 0.6667, 0.6667, 0.4304], ["Si", 0.8333, 0.0, 0.4304], ["Si", 0.6667, 0.1667, 0.4304], ["Si", 0.8333, 0.5, 0.4304], ["Si", 0.0, 0.8333, 0.4304], ["Si", 0.0, 0.3333, 0.4304], ["C", 1.0, 0.5, 0.4169], ["C", 0.1667, 0.8333, 0.4169], ["C", 0.0, 0.0, 0.4169], ["C", 0.1667, 0.3333, 0.4169], ["C", 0.3333, 0.6667, 0.4169], ["C", 0.3333, 0.1667, 0.4169], ["C", 0.5, 0.5, 0.4169], ["C", 0.6667, 0.8333, 0.4169], ["C", 0.5, 1.0, 0.4169], ["C", 0.6667, 0.3333, 0.4169], ["C", 0.8333, 0.6667, 0.4169], ["C", 0.8333, 0.1667, 0.4169], ["Si", 1.0, 0.5, 0.3758], ["Si", 0.1667, 0.8333, 0.3758], ["Si", 0.0, 0.0, 0.3758], ["Si", 0.1667, 0.3333, 0.3758], ["Si", 0.3333, 0.6667, 0.3758], ["Si", 0.3333, 0.1667, 0.3758], ["Si", 0.5, 0.5, 0.3758], ["Si", 0.6667, 0.8333, 0.3758], ["Si", 0.5, 1.0, 0.3758], ["Si", 0.6667, 0.3333, 0.3758], ["Si", 0.8333, 0.6667, 0.3758], ["Si", 0.8333, 0.1667, 0.3758], ["C", 0.1667, 0.6667, 0.3621], ["C", 0.3333, 0.0, 0.3621], ["C", 0.1667, 0.1667, 0.3621], ["C", 0.3333, 0.5, 0.3621], ["C", 0.5, 0.8333, 0.3621], ["C", 0.5, 0.3333, 0.3621], ["C", 0.6667, 0.6667, 0.3621], ["C", 0.8333, 0.0, 0.3621], ["C", 0.6667, 0.1667, 0.3621], ["C", 0.8333, 0.5, 0.3621], ["C", 0.0, 0.8333, 0.3621], ["C", 0.0, 0.3333, 0.3621], ["H", 0.1667, 0.6667, 0.3389], ["H", 0.3333, 0.0, 0.3389], ["H", 0.1667, 0.1667, 0.3389], ["H", 0.3333, 0.5, 0.3389], ["H", 0.5, 0.8333, 0.3389], ["H", 0.5, 0.3333, 0.3389], ["H", 0.6667, 0.6667, 0.3389], ["H", 0.8333, 0.0, 0.3389], ["H", 0.6667, 0.1667, 0.3389], ["H", 0.8333, 0.5, 0.3389], ["H", 0.0, 0.8333, 0.3389], ["H", 0.0, 0.3333, 0.3389], ["Si", 0.9996, 0.4973, 0.9985], ["Si", 0.1629, 0.8313, 0.9986], ["Si", 0.9976, 0.999, 0.0001], ["Si", 0.1614, 0.3287, 0.0027], ["Si", 0.3295, 0.6627, 0.9987], ["Si", 0.3299, 0.1672, 0.9993], ["Si", 0.4987, 0.4998, 0.9998], ["Si", 0.6655, 0.8303, 0.0018], ["Si", 0.498, 0.9987, 0.9992], ["Si", 0.6626, 0.3311, 1.0], ["Si", 0.8321, 0.6662, 0.999], ["Si", 0.8258, 0.1623, 0.9999], ["C", 0.1649, 0.6655, 0.0126], ["C", 0.3305, 0.9987, 0.0123], ["C", 0.1632, 0.1636, 0.0142], ["C", 0.3302, 0.4976, 0.0135], ["C", 0.4967, 0.83, 0.0127], ["C", 0.497, 0.3327, 0.0134], ["C", 0.6659, 0.6642, 0.0141], ["C", 0.8318, 0.9991, 0.0138], ["C", 0.6633, 0.165, 0.0141], ["C", 0.8331, 0.4995, 0.0121], ["C", 0.9976, 0.8325, 0.0131], ["C", 0.9946, 0.33, 0.0136], ["Si", 0.1664, 0.6665, 0.0539], ["Si", 0.3329, 0.9998, 0.0538], ["Si", 0.166, 0.1657, 0.0549], ["Si", 0.3331, 0.4999, 0.0545], ["Si", 0.4987, 0.8325, 0.0541], ["Si", 0.4993, 0.333, 0.0543], ["Si", 0.6668, 0.6658, 0.0547], ["Si", 0.8334, 0.0001, 0.0547], ["Si", 0.666, 0.1664, 0.0545], ["Si", 0.8337, 0.5001, 0.0538], ["Si", 0.9994, 0.8331, 0.0542], ["Si", 0.9983, 0.3327, 0.0545], ["C", 0.1667, 0.5, 0.0681], ["C", 0.3333, 0.8333, 0.0681], ["C", 0.1667, 1.0, 0.0681], ["C", 0.3333, 0.3333, 0.0681], ["C", 0.5, 0.6667, 0.0681], ["C", 0.5, 0.1667, 0.0681], ["C", 0.6667, 0.5, 0.0681], ["C", 0.8333, 0.8333, 0.0681], ["C", 0.6667, 1.0, 0.0681], ["C", 0.8333, 0.3333, 0.0681], ["C", 0.0, 0.6667, 0.0681], ["C", 0.0, 0.1667, 0.0681], ["Si", 0.1667, 0.5, 0.1092], ["Si", 0.3333, 0.8333, 0.1092], ["Si", 0.1667, 1.0, 0.1092], ["Si", 0.3333, 0.3333, 0.1092], ["Si", 0.5, 0.6667, 0.1092], ["Si", 0.5, 0.1667, 0.1092], ["Si", 0.6667, 0.5, 0.1092], ["Si", 0.8333, 0.8333, 0.1092], ["Si", 0.6667, 1.0, 0.1092], ["Si", 0.8333, 0.3333, 0.1092], ["Si", 0.0, 0.6667, 0.1092], ["Si", 0.0, 0.1667, 0.1092], ["C", 0.1667, 0.6667, 0.1229], ["C", 0.3333, 0.0, 0.1229], ["C", 0.1667, 0.1667, 0.1229], ["C", 0.3333, 0.5, 0.1229], ["C", 0.5, 0.8333, 0.1229], ["C", 0.5, 0.3333, 0.1229], ["C", 0.6667, 0.6667, 0.1229], ["C", 0.8333, 0.0, 0.1229], ["C", 0.6667, 0.1667, 0.1229], ["C", 0.8333, 0.5, 0.1229], ["C", 0.0, 0.8333, 0.1229], ["C", 0.0, 0.3333, 0.1229], ["Si", 0.1667, 0.6667, 0.1638], ["Si", 0.3333, 0.0, 0.1638], ["Si", 0.1667, 0.1667, 0.1638], ["Si", 0.3333, 0.5, 0.1638], ["Si", 0.5, 0.8333, 0.1638], ["Si", 0.5, 0.3333, 0.1638], ["Si", 0.6667, 0.6667, 0.1638], ["Si", 0.8333, 0.0, 0.1638], ["Si", 0.6667, 0.1667, 0.1638], ["Si", 0.8333, 0.5, 0.1638], ["Si", 0.0, 0.8333, 0.1638], ["Si", 0.0, 0.3333, 0.1638], ["C", 1.0, 0.5, 0.1773], ["C", 0.1667, 0.8333, 0.1773], ["C", 0.0, 0.0, 0.1773], ["C", 0.1667, 0.3333, 0.1773], ["C", 0.3333, 0.6667, 0.1773], ["C", 0.3333, 0.1667, 0.1773], ["C", 0.5, 0.5, 0.1773], ["C", 0.6667, 0.8333, 0.1773], ["C", 0.5, 1.0, 0.1773], ["C", 0.6667, 0.3333, 0.1773], ["C", 0.8333, 0.6667, 0.1773], ["C", 0.8333, 0.1667, 0.1773], ["Si", 1.0, 0.5, 0.2184], ["Si", 0.1667, 0.8333, 0.2184], ["Si", 0.0, 0.0, 0.2184], ["Si", 0.1667, 0.3333, 0.2184], ["Si", 0.3333, 0.6667, 0.2184], ["Si", 0.3333, 0.1667, 0.2184], ["Si", 0.5, 0.5, 0.2184], ["Si", 0.6667, 0.8333, 0.2184], ["Si", 0.5, 1.0, 0.2184], ["Si", 0.6667, 0.3333, 0.2184], ["Si", 0.8333, 0.6667, 0.2184], ["Si", 0.8333, 0.1667, 0.2184], ["C", 0.1667, 0.6667, 0.232], ["C", 0.3333, 0.0, 0.232], ["C", 0.1667, 0.1667, 0.232], ["C", 0.3333, 0.5, 0.232], ["C", 0.5, 0.8333, 0.232], ["C", 0.5, 0.3333, 0.232], ["C", 0.6667, 0.6667, 0.232], ["C", 0.8333, 0.0, 0.232], ["C", 0.6667, 0.1667, 0.232], ["C", 0.8333, 0.5, 0.232], ["C", 0.0, 0.8333, 0.232], ["C", 0.0, 0.3333, 0.232], ["H", 0.1667, 0.6667, 0.2552], ["H", 0.3333, 0.0, 0.2552], ["H", 0.1667, 0.1667, 0.2552], ["H", 0.3333, 0.5, 0.2552], ["H", 0.5, 0.8333, 0.2552], ["H", 0.5, 0.3333, 0.2552], ["H", 0.6667, 0.6667, 0.2552], ["H", 0.8333, 0.0, 0.2552], ["H", 0.6667, 0.1667, 0.2552], ["H", 0.8333, 0.5, 0.2552], ["H", 0.0, 0.8333, 0.2552], ["H", 0.0, 0.3333, 0.2552], ["O", 0.9364, 0.8007, 0.745], ["O", 0.1852, 0.0466, 0.761], ["O", 0.6041, 0.7322, 0.6852], ["Sn", 0.9476, 0.3365, 0.8255], ["Hf", 0.7934, 0.9856, 0.9354], ["Sn", 0.17, 0.4839, 0.9416], ["O", 0.0265, 0.5778, 0.729], ["O", 0.5303, 0.2769, 0.8634], ["Sn", 0.9337, 0.1649, 0.7141], ["O", 0.0067, 0.4933, 0.6279], ["O", 0.2271, 0.0302, 0.6836], ["O", 0.2274, 0.221, 0.864], ["Sn", 0.7182, 0.6976, 0.6565], ["Hf", 0.7827, 0.4987, 0.8883], ["O", 0.7543, 0.4748, 0.7398], ["O", 0.3243, 0.6502, 0.9626], ["O", 0.5032, 0.9992, 0.6313], ["Sn", 0.3957, 0.05, 0.7084], ["O", 0.1857, 0.8073, 0.7968], ["O", 0.5032, 0.5125, 0.9646], ["O", 0.9239, 0.1667, 0.8544], ["O", 0.7075, 0.0715, 0.9078], ["O", 0.5421, 0.1961, 0.6792], ["O", 0.2822, 0.3801, 0.9179], ["Sn", 0.1454, 0.1582, 0.6599], ["O", 0.2472, 0.2671, 0.7971], ["O", 0.8407, 0.8361, 0.9201], ["Hf", 0.0125, 0.8168, 0.932], ["Hf", 0.1152, 0.4705, 0.6591], ["Sn", 0.6375, 0.8728, 0.7149], ["O", 0.6571, 0.3171, 0.63], ["O", 0.0158, 0.0155, 0.6308], ["O", 0.4185, 0.8869, 0.6893], ["O", 0.5261, 0.5089, 0.6308], ["O", 0.6402, 0.5263, 0.9076], ["O", 0.8057, 0.1425, 0.9643], ["Sn", 0.3342, 0.1127, 0.88], ["Sn", 0.5063, 0.3396, 0.6553], ["Sn", 0.7111, 0.1927, 0.659], ["O", 0.5825, 0.7876, 0.9156], ["O", 0.7242, 0.8417, 0.8535], ["O", 0.9991, 0.0065, 0.9633], ["Sn", 0.1296, 0.34, 0.7725], ["O", 0.2346, 0.9727, 0.8491], ["Hf", 0.6132, 0.1698, 0.9369], ["O", 0.4213, 0.5962, 0.8646], ["O", 0.5633, 0.3898, 0.7914], ["O", 0.9393, 0.3007, 0.7456], ["O", 0.8329, 0.6778, 0.9628], ["O", 0.1439, 0.8241, 0.9634], ["O", 0.4536, 0.3981, 0.7455], ["O", 0.8452, 0.6609, 0.7915], ["O", 0.9085, 0.7363, 0.6861], ["Sn", 0.0486, 0.8623, 0.7819], ["O", 0.6816, 0.826, 0.63], ["O", 0.2834, 0.5487, 0.6948], ["O", 0.4542, 0.8235, 0.7385], ["Sn", 0.3542, 0.9181, 0.824], ["O", 0.5956, 0.6582, 0.7982], ["O", 0.8338, 0.3591, 0.8572], ["O", 0.9725, 0.9291, 0.8166], ["O", 0.0545, 0.2796, 0.6793], ["O", 0.7858, 0.3416, 0.912], ["Sn", 0.4693, 0.7164, 0.7747], ["O", 0.6639, 0.5022, 0.6792], ["Sn", 0.1707, 0.1765, 0.9384], ["O", 0.8365, 0.6614, 0.629], ["Sn", 0.6485, 0.6566, 0.9381], ["Sn", 0.6566, 0.5648, 0.7647], ["O", 0.3337, 0.189, 0.6308], ["O", 0.458, 0.1264, 0.8074], ["O", 0.4606, 0.827, 0.8063], ["O", 0.4848, 0.1538, 0.7433], ["Sn", 0.9005, 0.4477, 0.7635], ["Sn", 0.5452, 0.8012, 0.8742], ["O", 0.1712, 0.3398, 0.6309], ["O", 0.8774, 0.385, 0.6792], ["O", 0.732, 0.079, 0.6919], ["O", 0.1579, 0.0184, 0.9114], ["Sn", 0.8543, 0.5379, 0.6991], ["O", 0.4527, 0.9116, 0.8616], ["O", 0.5068, 0.0051, 0.9641], ["O", 0.1526, 0.3978, 0.8379], ["O", 0.9612, 0.6648, 0.9026], ["O", 0.3179, 0.1745, 0.9643], ["O", 0.315, 0.6567, 0.6311], ["O", 0.4525, 0.1378, 0.9132], ["O", 0.6794, 0.8292, 0.9663], ["Sn", 0.082, 0.1476, 0.8303], ["O", 0.1749, 0.846, 0.6289], ["O", 0.0937, 0.4472, 0.8996], ["O", 0.1489, 0.3178, 0.9665], ["O", 0.8068, 0.9932, 0.7388], ["O", 0.2171, 0.8657, 0.7251], ["Hf", 0.8875, 0.247, 0.8924], ["O", 0.6546, 0.3228, 0.9651], ["Sn", 0.383, 0.2061, 0.7739], ["Sn", 0.3208, 0.8294, 0.6509], ["Sn", 0.6287, 0.3294, 0.8265], ["O", 0.0099, 0.4892, 0.9628], ["O", 0.9839, 0.1594, 0.9176], ["Sn", 0.7665, 0.7292, 0.8266], ["O", 0.7408, 0.5472, 0.8452], ["O", 0.3395, 0.3178, 0.6808], ["O", 0.9722, 0.1932, 0.7988], ["O", 0.1505, 0.2617, 0.7337], ["O", 0.1569, 0.67, 0.6771], ["O", 0.2879, 0.5441, 0.7546], ["O", 0.9906, 0.0301, 0.6922], ["Hf", 0.2453, 0.6942, 0.7185], ["Sn", 0.054, 0.9032, 0.7112], ["O", 0.0619, 0.4799, 0.7909], ["Sn", 0.3356, 0.4253, 0.7169], ["Sn", 0.2516, 0.4208, 0.8764], ["O", 0.8322, 0.1718, 0.6299], ["O", 0.7838, 0.3325, 0.7998], ["O", 0.596, 0.6907, 0.7432]]}, "definitions": "The barrier for holes is the channel's valence edge less the insulator's, and that for electrons is the insulator's conduction edge less the channel's. By our own rule, the glass's valence edge passes over one filled level for every 20 anions, which in oxides usually puts it 0.2 to 0.7 eV under the highest, and with nitrogen can put it further. Its conduction edge passes over up to as many empty levels that are spread over fewer than ten atoms.", "run_times": ["r²SCAN and HSE06 on the channel's crystal (8 atoms): 8 s on 16 vCPUs (Intel Xeon).", "melt, quench and vibrations of the glass with PET-MAD, 6 runs (105 atoms): 2,421 to 2,535 s each on 4 vCPUs (AMD EPYC).", "r²SCAN relaxation of the glass in the DFT code, 6 runs (105 atoms): 154 to 639 s each on 16 vCPUs (AMD EPYC, Intel Xeon).", "levels of the glass in the DFT code, once with HSE06 and twice with dielectric-dependent PBE0, 6 runs (105 atoms): 308 to 719 s each on 16 vCPUs (AMD EPYC, Intel Xeon).", "melt and quench of the insulator on the channel with PET-MAD, 10 runs (285 atoms): 1,310 to 2,521 s each on 16 vCPUs (AMD EPYC).", "r²SCAN relaxation of the stack in the DFT code, 10 runs (381 atoms): 249 to 688 s each on 16 vCPUs (AMD EPYC, Intel Xeon)."]}